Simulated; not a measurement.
{"formula": "K3Lu(PO4)2", "space_group": "P2_1/m", "property": "large polarons", "method": {"name": "r²SCAN, by Fröhlich's model and Feynman's solution of it, from the band masses, the Born charges and the vibrations at Γ", "program": "dft", "known_error": "In our tests on six simple semiconductors and halides, the electrons' coupling lay within 20% of the value that follows from measurements in five (listed by Devreese, arXiv:cond-mat/0004497) and was half of it in CuCl (whose measured phonon we took from memory), and holes, edges of d or f bands and compounds of Pb, Bi or Po weren't tested."}, "notes": ["r²SCAN puts lutetium's filled 4f level too high, which may make the holes too heavy. In our tests on 66 wide-gap oxides of Lu, their conductivity mass in r²SCAN was typically 1.5 times that on HSE06's bands, and in 20 it was over twice that.", "Masses are in electron masses, at the polar phonons' energy from each band edge, and α is the Fröhlich coupling. The model leaves out short-range forces, which can trap a carrier whatever its α.", "Here k is in the reciprocal vectors of the cell that is given.", "The remaining notes are on the crystal's structure and ground state.", "The gap in r²SCAN is typically 20 to 30% too narrow, by our tests."], "caution": "Some of these results are doubtful; see the notes after them.", "values": {"electron_frohlich_coupling": 3.15, "electron_polaron_binding_meV": 165, "electron_polaron_mass_m_e": 0.96, "hole_frohlich_coupling": 16.4, "hole_polaron_binding_meV": null, "hole_polaron_mass_m_e": null, "mean_longitudinal_polar_phonon_meV": 50}, "structure": {"cell": {"a": 7.679, "b": 5.605, "c": 9.391, "beta": 92.07}, "sites": [["K", "2e", 0.0012, 0.25, 0.2048], ["K", "2e", 0.2801, 0.25, 0.9223], ["K", "2e", 0.8128, 0.25, 0.5775], ["Lu", "2e", 0.5246, 0.25, 0.2657], ["P", "2e", 0.2825, 0.25, 0.571], ["P", "2e", 0.7275, 0.25, 0.9021], ["O", "2e", 0.1232, 0.25, 0.4705], ["O", "2e", 0.4482, 0.25, 0.4835], ["O", "2e", 0.6645, 0.25, 0.0571], ["O", "2e", 0.9257, 0.25, 0.8994], ["O", "4f", 0.2828, 0.0262, 0.6693], ["O", "4f", 0.3454, 0.5241, 0.1749]], "relaxed_in": "r²SCAN", "starting_structure": "a calculated one from the Materials Project"}, "ground_state": {"method": "r²SCAN", "program": "dft", "energy_above_hull_meV_per_atom": 0, "magnetic_order": "none"}, "notes_on_the_results": {"notes": ["ε∞ is 2.63 and ε₀ is 8.04, and 1/ε∞ − 1/ε₀, as a mean over directions, is 0.256. The longitudinal polar modes that screen most lie between 27 and 140 meV. One mean stands for them only roughly.", "Electrons, at Γ: the conductivity mass is 0.49, and α uses ⟨√m⟩² = 0.49. Summed over the polar modes, α is 3.15, and with a mean phonon of 50 meV the length √(ħ/2mω) is 12.4 Å. The polaron is bound by 165 meV, and its mass is 0.96.", "Holes, at the zone-boundary point k = (0, 0, 0.5): the conductivity mass is 11, and α uses ⟨√m⟩² = 14. Summed over the polar modes, α is 16.41, and with a mean phonon of 51 meV the length √(ħ/2mω) is 2.3 Å. The polaron is bound by 1600 meV, and its mass is 38000. With the band's anisotropy, the coupling is taken to add to the polaron's mass as α = 21.03 would in a round band. By direction and band, the masses run from about 5.5 to 57 or more, so one mass stands for them only roughly. The polaron's binding and mass count as no value, since so strongly coupled a carrier may well trap itself and hop, which a large polaron's model doesn't describe."]}, "run_times": {"this_property": ["r²SCAN DFPT Γ-point phonons, permittivity and Born charges with their ground state (28 atoms, 24 k-points, further k-points of its own for the field's response): 70 s on 16 vCPUs (AMD EPYC).", "r²SCAN single point with band energies, 2 runs (28 atoms, 24 k-points, bands at 105 k-points): 27 to 29 s each on 16 vCPUs (AMD EPYC).", "Together these used 34 vCPU-minutes."]}}